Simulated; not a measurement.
{"formula": "CsTmCdTe3", "space_group": "Cmcm", "property": "the gap and the moments in a hybrid functional", "method": {"name": "a hybrid functional, starting from the crystal as relaxed in r²SCAN+rVV10", "program": "dft", "settings": {"hybrid": "r2SCAN0"}, "run_in": "r²SCAN0", "as_run": ["The DFT code calculated the crystal as relaxed in r²SCAN+rVV10, with no atom moved, in r²SCAN0, which has 25% exact exchange at every range, with the rest of exchange and correlation from r²SCAN."], "in_general": "Bands and any moments are made self-consistent in the hybrid from the ground state's magnetic order, with atoms held and without spin–orbit coupling. The less a crystal screens, the more exact exchange it needs. In our tests against 125 nonmagnetic solids' measured gaps, HSE06 was mostly nearer where PBE0 gave under 5 eV, which averaged 0.5 too wide. PBE0 was nearer above. Beyond 6.5 eV both fell short. The DFT code gives the levels and the moments, and our own scripts find the band edges among them.", "caveats": ["The 4f electrons of Tm are held in the core, so these bands lack their levels, some of which may really lie inside a gap.", "Spin–orbit coupling, which is left out, may narrow this gap. In our tests on 257 tellurides, pooled over methods from PBE and r²SCAN to hybrids and G₀W₀, it took 0.2 eV off the gap in the median, and up to 0.6.", "Our PAW files hold the 4f electrons of Tm in the core, as those of a trivalent ion, so its 4f moments and levels are left out unless a method treats that shell by name."]}, "notes": ["The DFT code calculated the crystal as relaxed in r²SCAN+rVV10, with no atom moved, in r²SCAN0, which has 25% exact exchange at every range, with the rest of exchange and correlation from r²SCAN.", "The 4f electrons of Tm are held in the core, so these bands lack their levels, some of which may really lie inside a gap."], "values": {"band_gap_by_r²SCAN0_in_eV": 3.09}, "structure": {"cell": {"a": 4.453, "b": 16.736, "c": 11.683}, "sites": [["Cs", "4c", 0, 0.2509, 0.25], ["Tm", "4a", 0, 0, 0], ["Cd", "4c", 0, 0.5418, 0.25], ["Te", "4c", 0, 0.9363, 0.25], ["Te", "8f", 0, 0.3766, 0.5427]], "relaxed_in": "r²SCAN+rVV10", "starting_structure": "a measured one from the Crystallography Open Database"}, "notes_on_the_results": {"notes": ["Band gap (r²SCAN0): 3.09 eV, indirect, from Γ to the zone-boundary point k = (0, 1, 0). The least direct gap is 3.17 eV, at Γ. Spin–orbit coupling, which is left out, may narrow this gap. In our tests on 257 tellurides, pooled over methods from PBE and r²SCAN to hybrids and G₀W₀, it took 0.2 eV off the gap in the median, and up to 0.6. r²SCAN+rVV10's own gap is 1.84 eV, and its least direct gap is 1.90 eV. Here k is in the reciprocal axes of the conventional cell."]}, "run_times": {"this_calculation": ["r²SCAN0 single point with band energies (12 atoms, 24 k-points, bands at 3 k-points): 4.8 min on 16 vCPUs (Intel Xeon)."]}}